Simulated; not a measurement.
{"formula": "AgNiAuO4", "space_group": "Imma", "property": "lattice thermal conductivity", "of": {"temperature_K": 300}, "method": {"name": "the phonons' Boltzmann equation with three-phonon, four-phonon and isotope scattering but none by electrons or spins, and wave-like tunnelling between branches, on forces from r²SCAN+U", "program": "The DFT code, phono3py 4.13 and FourPhonon 1.3, with our own scripts for the force constants", "known_error": "In our test on six metals, against the lattice's part in published calculations that have the electrons' scattering, three came within 15% and three were about 2 to 4 times too high, and four carbides and nitrides that we checked for their high values were 4 to 9 times too high."}, "notes": ["The crystal is taken as perfectly ordered, and any mixing of its elements on one kind of site, as in a solid solution, would usually lower the conductivity, and greatly if their masses differ widely.", "The conductivity is a mean over directions, for the perfect lattice as it is at 0 K, whether or not that survives to this temperature.", "The force constants were fitted to the forces in 100 randomly displaced supercells, without the long-range forces of Born charges, which need a gap.", "The forces are those of the ferromagnetic state that was calculated, at 0 K. Heat that the spins carry is left out, and so is their scattering of phonons. That scattering would lower the lattice's part, above all where the spins are disordered.", "The strongest bonds set the cubic forces' share, which says little of a loosely held atom.", "The carriers' medians are weighted by the heat that each mode carries, and that of the free path needn't be the product of the other two. These medians follow whichever modes still carry the heat, so more scattering can raise them.", "Branches are counted from the lowest at each wavevector.", "The phonons' mesh has 630 wavevectors, and a listed mode's share of the heat is that of all its equivalent wavevectors together. The modes nearest Γ also stand for the longer waves that the mesh misses, so their shares, and those of the lowest frequencies, depend on the mesh.", "Tunnelling between branches is in the conductivity, and is left out of the shares of the heat and of the medians.", "The heat capacity and the diffusivity too are the vibrations' alone.", "The supercells' electrons are smeared by 0.2 eV, which weakens any anomaly that comes from the Fermi surface.", "Wavevectors q are in the reciprocal axes of the conventional cell.", "The values leave out spin–orbit coupling.", "The remaining notes are on the crystal's structure and ground state.", "r²SCAN+U can choose the wrong magnetic order, or give one to a crystal that really has none."], "caution": "Some of these results are doubtful; see the notes after them.", "structure": {"cell": {"a": 6.031, "b": 6.475, "c": 8.878}, "sites": [["Ag", "4e", 0, 0.25, 0.6519], ["Ni", "4c", 0.25, 0.25, 0.25], ["Au", "4a", 0, 0, 0], ["O", "8h", 0, 0.044, 0.2255], ["O", "8i", 0.214, 0.25, 0.008]], "relaxed_in": "r²SCAN+U (U = 2.4 eV on Ni)", "starting_structure": "a calculated one from the Alexandria database"}, "values": {"conductivity_W_per_m_K": 2.3, "conductivity_by_axis_W_per_m_K": {"a": 2.3, "b": 2.5, "c": 2.2}, "isotopically_pure_conductivity_W_per_m_K": 2.3, "conductivity_in_100_nm_grains_W_per_m_K": 1.8, "conductivity_by_axis_within_one_100_nm_grain_W_per_m_K": {"a": 1.7, "b": 2.1, "c": 1.5}, "frequency_below_which_heat_is_carried_in_100_nm_grains_cm-1": {"50%": 53, "90%": 235}, "percent_of_heat_by_the_lowest_three_branches_in_100_nm_grains": 63, "lattice_thermal_diffusivity_mm2_per_s": 0.85, "isochoric_heat_capacity_MJ_per_m3_K": 2.73, "heat_carriers": {"median_free_path_nm": 17, "median_speed_km_per_s": 1.9, "median_lifetime_ps": 6.9, "percent_of_heat_capacity_that_carries_half_the_heat": 0.63}, "frequency_below_which_heat_is_carried_cm-1": {"50%": 41, "90%": 184}, "percent_of_heat_by_frequency_cm-1": {"0 to 50": 58, "50 to 100": 20, "100 to 150": 8, "150 to 200": 5, "200 to 250": 2, "250 to 300": 2, "300 to 350": 1, "over 350": 4}, "percent_of_heat_by_branch": {"1": 20, "2": 22, "3": 30, "4": 2, "5": 2, "6": 1, "7 to 42": 22}, "modes_that_carry_the_most_heat": [{"branch": 3, "at": "q = (1/9, 0, 0)", "equivalent_wavevectors": 2, "frequency_cm-1": 26, "speed_km_per_s": 4.1, "lifetime_ps": 69, "percent_of_heat": 6.8}, {"branch": 3, "at": "q = (0, 0, 1/5)", "equivalent_wavevectors": 2, "frequency_cm-1": 32, "speed_km_per_s": 4.2, "lifetime_ps": 40, "percent_of_heat": 5.5}, {"branch": 3, "at": "q = (1/9, 1/7, 0)", "equivalent_wavevectors": 4, "frequency_cm-1": 45, "speed_km_per_s": 4.8, "lifetime_ps": 11, "percent_of_heat": 2.9}, {"branch": 2, "at": "q = (0, 0, 1/5)", "equivalent_wavevectors": 2, "frequency_cm-1": 19, "speed_km_per_s": 2.4, "lifetime_ps": 62, "percent_of_heat": 2.9}, {"branch": 3, "at": "q = (1/9, 0, 1/5)", "equivalent_wavevectors": 4, "frequency_cm-1": 40, "speed_km_per_s": 3.6, "lifetime_ps": 14, "percent_of_heat": 2.2}, {"branch": 2, "at": "q = (1/9, 0, 1/5)", "equivalent_wavevectors": 4, "frequency_cm-1": 21, "speed_km_per_s": 2.2, "lifetime_ps": 38, "percent_of_heat": 2.2}, {"branch": 1, "at": "q = (1/9, 0, 1/5)", "equivalent_wavevectors": 4, "frequency_cm-1": 16, "speed_km_per_s": 1.7, "lifetime_ps": 59, "percent_of_heat": 2.2}, {"branch": 3, "at": "q = (0, 1/7, 1/5)", "equivalent_wavevectors": 4, "frequency_cm-1": 52, "speed_km_per_s": 4.7, "lifetime_ps": 7.7, "percent_of_heat": 2.1}], "heat_capacity_weighted_anharmonic_linewidth_percent_of_frequency": 6.3, "cubic_forces_at_classical_thermal_displacements_percent_of_harmonic": 18, "four_phonon_percent_of_heat_carrying_phonons_scattering": 5, "tunnelling_percent_of_conductivity": 16}, "ground_state": {"method": "r²SCAN+U", "program": "dft", "energy_above_hull_meV_per_atom": 120, "magnetic_order": "ferromagnetic", "kind_of_order_is_decided_in_this_method": false}, "notes_on_the_results": {"notes": ["In r²SCAN+U the crystal has no gap, or one of under 0.1 eV. Heat that electrons carry, which is most of a good metal's, is left out, and so is their scattering of phonons. In our test, InAs, InSb and black phosphorus, whose calculated gaps are under 0.1 eV, came within 13% of their measured conductivities. Cu, TiC and θ-TaN came within 15% of the lattice's part in published calculations that have that scattering, but W was 4 times as high. Al was about 2 to 3.5 times as high as published even without it. TiN, HfN, TaC and NbC, which were checked for their high values, were 4 to 9 times as high as published lattice parts.", "The conductivity would be 5% higher without four-phonon scattering, and 1% lower in the relaxation-time approximation.", "Our own correction for the longest sound waves, which phono3py's mesh samples poorly, gives 13% of the conductivity.", "The grains' walls are taken to scatter every phonon. The conductivity in grains includes 0.36 W/(m K) of tunnelling, which was calculated again with the walls' scattering added to the modes' widths. The values by axis within one grain include tunnelling.", "Tunnelling isn't calculated again for the mean values without four-phonon scattering and with one isotope of each element, but is held at 0.36 W/(m K).", "By the fitted force constants, the lowest optical mode at Γ is 78 cm⁻¹, moving the atoms mostly along a, with 95% of its kinetic energy on Ag; and the lowest mode of the waves that double the cell, at q = (1/2, 0, 1/2), is 34 cm⁻¹, with 47% of its kinetic energy on Au, 34% on Ag and 13% on O. Under 40 cm⁻¹ the fit can be off by tens of cm⁻¹, and can hide a weak instability. A mode can be low because its atoms are heavy, so these shares needn't show which atom is held most loosely.", "At 300 K its phonons are strongly damped. Heat then also shifts their frequencies, which is left out, and can change the value by a third or more.", "A separate calculation of its harmonic spectrum, by frozen waves, found no imaginary mode at its own wavevectors.", "The remaining notes are on the crystal's structure and ground state.", "The magnetic order is undecided, since the lowest states are too close to rank with confidence.", "The crystal comes out as a metal with its U, which suits insulators: a U favours moments, and an order of charges or orbitals that would open a gap can be missed."]}, "run_times": {"this_property": ["Drawing of randomly displaced supercells: 3 s on 4 vCPUs (AMD EPYC).", "r²SCAN+U single point, 104 runs (spin-polarised): from 61 s (42 atoms, 36 k-points) to 13 min (56 atoms, 36 k-points) on 16 vCPUs, summing to 4.4 h.", "phono3py and FourPhonon, phonon Boltzmann transport with three-phonon scattering and randomly sampled four-phonon processes, after a fit of force constants to given forces (14 atoms, 630 three-phonon q-points): 3.8 min on 16 vCPUs (AMD EPYC).", "Together these used 71 vCPU-hours."]}}